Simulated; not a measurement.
{"formula": "Zr6FeZn", "space_group": "I4/mmm", "property": "magnetic ground state among collinear orders", "method": {"name": "r²SCAN", "program": "dft", "known_error": "On metals of V to Ni other than oxides and halides in our tests, it told rightly whether a magnet has a net moment or is an antiferromagnet in 82 of 96, made strong magnets' net moments 14% too large on average, and gave moments to 13 of 22 that have no magnetic order. Its competing phases and elements may have used any of our builds. Put on one zero, their energies agreed within 0.13 meV per atom in nine of ten, but about one magnetic run in fifty ended in another state."}, "notes": ["The moments are spins alone, and a site's is that within a sphere whose radius is about 0.4 of its atom's shortest bond.", "A label such as Zr1 counts that element's sites, in the structure's order.", "r²SCAN puts the magnetic metals Cr, Fe and Co too low in energy beside many of their compounds, so one that has been made can seem unstable, most of all where that element is among its competing phases.", "Plain r²SCAN's moments in the antiferromagnetic metals that we tested were about right where the measured ones are large, but 1 to 2 μB too high where those are about 2 μB or less. Plain r²SCAN also gives moments, small or large, to many metals that have no magnetic order."], "caution": "Some of these results are doubtful; see the notes after them.", "structure": {"cell": {"a": 4.575, "c": 15.621}, "sites": [["Zr", "4e", 0, 0, 0.2494], ["Zr", "8g", 0, 0.5, 0.1087], ["Fe", "2a", 0, 0, 0], ["Zn", "2b", 0, 0, 0.5]], "relaxed_in": "r²SCAN", "starting_structure": "a calculated one from the Alexandria database"}, "values": {"magnetic_order": "antiferromagnetic", "kind_of_order_is_decided_in_this_method": true, "net_moment_μB_per_formula_unit": 0.0, "site_moments_μB": {"Zr1": [0.04, -0.04], "Zr2": [0.15, -0.15], "Fe": [2.07, -2.07], "Zn": [0.03, -0.03]}, "list_of_orders": [{"order": "the ground state's order (spins opposed in none of the Fe–Fe pairs at 4.58 Å and all at 8.43 Å)", "energy_meV_per_magnetic_atom": -14.0}, {"order": "parallel spins", "energy_meV_per_magnetic_atom": 0}, {"order": "spins opposed in all of the Fe–Fe pairs at 4.58 Å and half at 8.43 Å", "energy_meV_per_magnetic_atom": 14.7}, {"order": "spins opposed in half of the Fe–Fe pairs at 4.58 Å and half at 8.43 Å", "energy_meV_per_magnetic_atom": 66}]}, "ground_state": {"method": "r²SCAN", "program": "dft", "energy_above_hull_meV_per_atom": 66}, "notes_on_the_results": {"notes": ["By their coarse meshes of k-points, the list's energies can be several meV off.", "Spins are parallel out to 6.47 Å, and opposed in all of the Fe–Fe pairs at 8.45 Å and in none at 9.15 Å. The spins form alternating (001) layers, 7.8 Å apart.", "This is the lowest state found from nine collinear starts. The list's distances and energies, per Fe, are from rougher runs with fewer k-points, on the structure relaxed from parallel spins. With the two compared states relaxed and with the full k-points, this state lies 12.9 meV per Fe below parallel spins. The list leaves out the state without moments, which lies at +348."]}}